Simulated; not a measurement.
{"formula": "Ba2Au4Zn3Bi", "space_group": "P-4m2", "property": "Mössbauer parameters", "of": {"nucleus": "197Au"}, "method": {"name": "r²SCAN", "program": "dft", "known_error": "Those of linear gold(I) were 11 to 38% too small, and those of square-planar gold(III) up to 1.9 mm/s off, most of all where the measured one is near zero."}, "notes": ["Spin–orbit coupling is left out, which can move the gradients at and beside Au and Bi. In our tests it moved some heavy elements' by next to nothing, and Bi's in Bi₂Se₃ by over half.", "The line was fitted to shifts from −1.47 to +2.45 mm/s, so one outside that range may be further off."], "structure": {"cell": {"a": 4.735, "c": 10.769}, "sites": [["Ba", "2g", 0, 0.5, 0.2381], ["Au", "1a", 0, 0, 0], ["Au", "1b", 0.5, 0.5, 0], ["Au", "2g", 0, 0.5, 0.6533], ["Zn", "1c", 0.5, 0.5, 0.5], ["Zn", "2g", 0, 0.5, 0.892], ["Bi", "1d", 0, 0, 0.5]], "relaxed_in": "r²SCAN", "starting_structure": "a calculated one from the Alexandria database"}, "values": {"sites": {"Au1": {"isomer_shift_mm_per_s": null, "quadrupole_splitting_mm_per_s": 2.9, "Vzz_1e21_V_per_m2": 27.3, "asymmetry": 0, "Vzz_axis": "along c"}, "Au2": {"isomer_shift_mm_per_s": null, "quadrupole_splitting_mm_per_s": 2.74, "Vzz_1e21_V_per_m2": 25.8, "asymmetry": 0, "Vzz_axis": "along c"}, "Au3": {"isomer_shift_mm_per_s": null, "quadrupole_splitting_mm_per_s": 2.22, "Vzz_1e21_V_per_m2": 19.8, "asymmetry": 0.57, "Vzz_axis": "at right angles to c"}}}, "ground_state": {"method": "r²SCAN", "program": "dft", "energy_above_hull_meV_per_atom": 100, "magnetic_order": "none"}, "notes_on_the_results": {"notes": ["The parameters are for atoms at rest. Velocities are for the γ ray of 77.3 keV. The splitting has the sign of eQVzz, for the ground level's tabulated quadrupole moment Q of +547 mb (Stone, IAEA, INDC(NDS)-0833, 2021). A site's number counts its element's sites in the structure's order.", "At Au1 the isomer shift comes out as +5.07 mm/s.", "At Au2 the isomer shift comes out as +4.98 mm/s.", "At Au3 the isomer shift comes out as +4.21 mm/s.", "By Löwdin's projections in the DFT code, Au1's d orbitals hold 9.77 electrons, and dxy + dx²−y² − (dxz + dyz)/2 − dz² is 0.00, with z along the axis of Vzz; Au2's d orbitals hold 9.77 electrons, and dxy + dx²−y² − (dxz + dyz)/2 − dz² is 0.00, with z along the axis of Vzz; Au3's d orbitals hold 9.72 electrons, and dxy + dx²−y² − (dxz + dyz)/2 − dz² is 0.00, with z along the axis of Vzz. These counts move charge from anions to cations, so they compare only between sites with like neighbours, and to about 0.03 electron. A positive imbalance makes Vzz more positive, but uneven p orbitals, which aren't counted, often outweigh it.", "The isomer shift is against a source in Pt, from the density at the nucleus by a straight line that is fitted to the measured shifts of 12 sites. It misses those by nearly a fifth of their range, so the shift isn't given as a value."]}, "run_times": {"this_property": ["r²SCAN single point with electric field gradients (10 atoms, 1,620 k-points): 3.3 min on 4 vCPUs (Intel Xeon).", "r²SCAN single point with electric field gradients on a coarser k-mesh as a check (10 atoms, 768 k-points): 75 s on 4 vCPUs (Intel Xeon).", "r²SCAN single point (10 atoms, 384 k-points): 2.2 min on 4 vCPUs (Intel Xeon).", "Together these used 27 vCPU-minutes."]}}